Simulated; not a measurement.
{"formula": "Bi3MnSe6", "space_group": "P2_1/m", "property": "orbital make-up of the electronic states", "method": {"name": "r²SCAN+rVV10, with Löwdin's projections of the states", "program": "our DFT code", "known_error": "In our tests on 61 crystals, our DFT code and VASP agreed within 0.05 eV on a centre and 1 point on a share nine times in ten, but another choice of orbitals often changes a share by 10 to 60% of itself, and typically moves a centre by 0.1 eV, or by 0.3 for an early metal's d and 0.7 for a metal's p."}, "notes": ["Our DFT code projects the states on free atoms' orbitals, made orthogonal by Löwdin's method, and our own script averages over energy, so counts and shares are approximate.", "A shell's centre is the mean energy of the middle 80% of its filled states, over all its element's atoms, and its marks are the means around their 10% and 90% points. Its count includes its share of the bonds, so a formally empty shell has one too.", "Energies are from the Fermi level, and states are counted down to −12 eV, or −17 for Bi 6s, Bi 6p and Se 4p. A shell may have gaps between its marks, so its centre is a mean and needn't be a level. Weight in a distant band can pull a mark far out, and the centre too.", "Densities of states are of both spins, and are converged to about 5%, except beside narrow peaks and in dips. Those at the Fermi level are averaged over about 0.1 eV, so beside a steep edge they take in its tail.", "The rest of the states lies in shells that aren't named, such as most elements' outer s, or in no orbital, as between the atoms. Most metals' empty p shells aren't projected on, so their neighbours' counts and shares take in part of that weight.", "These states are calculated without spin–orbit coupling, which would split Bi 6p and Se 4p.", "The remaining notes are on the crystal's structure and ground state.", "Without a U, r²SCAN+rVV10 can turn an insulating sulfide or selenide with moments into a metal, as r²SCAN did GaV₄S₈ in our tests, though most such metals had no gap in HSE06 either.", "r²SCAN+rVV10 can give a metal moments that are too large, or that the real one lacks, and can choose the wrong order."], "values": {"filled_shells": {"Bi 6s": {"electrons_per_atom": 1.9, "centre_eV": -10.78, "lower_mark_eV": -14.1, "upper_mark_eV": -4.6}, "Bi 6p": {"electrons_per_atom": 2.3, "centre_eV": null, "lower_mark_eV": null, "upper_mark_eV": -2.0}, "Mn 3d": {"electrons_per_atom": 5.3, "centre_eV": -3.41, "lower_mark_eV": -4.6, "upper_mark_eV": -1.6}, "Se 4p": {"electrons_per_atom": 4.6, "centre_eV": -2.76, "lower_mark_eV": -5.3, "upper_mark_eV": -1.0}}, "states_at_the_fermi_level_per_eV_per_atom": 0.33, "mean_states_per_eV_per_atom_in_ranges_from_the_fermi_level": {"−1.5 to 0 eV": 0.49, "−0.3 to 0 eV": 0.22, "0 to 0.3 eV": 0.3, "0 to 1.5 eV": 0.18}, "shares_at_the_fermi_level_percent": {"Se 4p": 68, "Mn 3d": 18, "Bi 6p": 7, "Bi 6s": 3, "the rest": 4}, "states_at_the_fermi_level_per_eV_per_atom_of_its_element": {"Bi 6s": 0.035, "Bi 6p": 0.076, "Mn 3d": 0.58, "Se 4p": 0.37}}, "structure": {"cell": {"a": 10.058, "b": 4.02, "c": 13.907, "beta": 103.89}, "sites": [["Bi", "2e", 0.1162, 0.25, 0.1287], ["Bi", "2e", 0.3475, 0.25, 0.8945], ["Bi", "2e", 0.6473, 0.25, 0.4515], ["Mn", "2e", 0.0485, 0.25, 0.6229], ["Se", "2e", 0.121, 0.25, 0.4646], ["Se", "2e", 0.4508, 0.25, 0.1035], ["Se", "2e", 0.5311, 0.25, 0.6366], ["Se", "2e", 0.7927, 0.25, 0.2976], ["Se", "2e", 0.8438, 0.25, 0.035], ["Se", "2e", 0.8886, 0.25, 0.7367]], "relaxed_in": "r²SCAN+rVV10", "starting_structure": "a calculated one from the Alexandria database"}, "ground_state": {"method": "r²SCAN+rVV10", "program": "our DFT code", "energy_above_hull_meV_per_atom": 64, "magnetic_order": "ferromagnetic"}, "notes_on_the_results": {"notes": ["Part of Bi 6p lies far down, among the s bands, which pull its lower mark down to −11.3 eV, and can pull its centre too, which comes out at −4.27 eV, so neither is given as a value.", "Within 1.5 eV of the Fermi level the density of states, per eV and atom and averaged over about 0.1 eV, is highest (0.88) at −1.30 eV. Unaveraged, it is under 0.002, as in a gap or a very light band, from about +0.37 to +0.67 eV."]}, "run_times": {"this_property": ["Our DFT code, r²SCAN+rVV10 single point with density of states (20 atoms, 108 k-points, 560-point k-mesh for the density of states, spin-polarised): 5.4 min on 16 vCPUs (AMD EPYC)."]}}